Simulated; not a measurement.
{"formula": "Cu2MgSiS4", "space_group": "I-42m", "property": "point defect", "of": {"defect": "Al on Mg's site"}, "method": {"name": "r²SCAN supercell at one k-point, searched from several starting structures in PBEsol, corrected for its size, and set against HSE06's band edges", "program": "VASP 6.6.1, with our DFT code for the band edges and the permittivity, and pydefect 0.10.1 for the correction"}, "notes": ["Charges from +1 to −1 were calculated, in a supercell of 48 atoms whose images lie 9.9 Å apart. There, at one mean-value k-point, away from Γ, VASP relaxed eleven defect structures with PBEsol, and then, with r²SCAN, the best at each charge that the defect held. A relaxation stops, often at its first step in the second functional, once it is predicted to gain under 4 meV more in the first or 8 meV in the second, and that gain is counted. One that runs out of steps may have up to 50 meV left. The size correction (after Kumagai and Oba) uses a static permittivity of 8.2.", "The remaining notes are on the crystal's structure and ground state.", "r²SCAN puts Cu's and Ag's filled d levels too high, so such a compound's gap is typically 0.6 to 1.1 eV too narrow, and can close."], "caution": "Some of these results are doubtful; see the notes after them.", "values": {"host_band_gap_eV": 2.98, "stable_charges": [1, 0], "further_charges_may_be_stable": true, "transition_levels": [{"charges": "+1/0", "above_valence_band_eV": null, "below_conduction_band_eV": null}], "formation_energy_with_fermi_level_at_valence_band_top_eV": {"+1": -0.17, "0": null, "-1": 5.12}, "formation_energy_with_fermi_level_in_mid_gap_eV": 1.31, "growth_for_these_energies": {"favours_the_defect": "most", "chemical_potentials_from_elements_at_0_K_eV": {"Al": -2.14, "Mg": -2.5}, "in_equilibrium_with": ["elemental Cu", "solid Cu₃SiS₄ from Alexandria", "solid Mg₂SiS₄ from the Materials Project", "solid CuAlS₂ from the Materials Project", "solid Cu₅Si₂S₇ (structure by analogy)"]}, "unpaired_electrons": {"+1": 0, "0": 1}}, "structure": {"cell": {"a": 5.391, "c": 10.228}, "sites": [["Cu", "4d", 0, 0.5, 0.25], ["Mg", "2a", 0, 0, 0], ["Si", "2b", 0, 0, 0.5], ["S", "8i", 0.2249, 0.2249, 0.3742]], "relaxed_in": "r²SCAN", "starting_structure": "a calculated one from the Open Quantum Materials Database"}, "ground_state": {"method": "r²SCAN", "program": "our DFT code", "energy_above_hull_meV_per_atom": 3, "magnetic_order": "none"}, "notes_on_the_results": {"notes": ["Aligned by the mean electrostatic potential, HSE06's valence-band top lies 0.78 eV below r²SCAN's, and its conduction-band bottom 0.07 eV above r²SCAN's, whose gap is 2.13 eV with the supercell's settings. Unless it is said below, a deep level stays put while those edges move, so its depth changes by that edge's shift.", "It isn't known whether the defect can turn negative.", "At a charge of +1, it has 4 S at 2.32 Å, where Mg had 4 S at 2.46 Å. At a charge of 0 the defect has the localised electron. 29% of its orbital is on one Si, with 28% in all on two S nearby. The Si's 4 bonds to S, of 2.13 to 2.21 Å, lengthen by between 0.07 and 0.19 Å.", "At a charge of −1 it or the atoms near it can rearrange, but the best such structure that was found misses being stable by 0.03 eV where it comes nearest: it has 3 S at 2.43 Å and 2 Cu at 2.61 Å, where Mg had 4 S at 2.46 Å (of which 1 S is now 3.32 Å away), and lies 1.0 Å off the site.", "These energies put the crystal 3 meV per atom above its competing phases of other formulas, which is within the functional's error, so it is taken as level with them, which narrows the chemical potentials' range or fixes them.", "The following capture's numbers are only for information, and aren't settled, since the energy of one of its two charges isn't. At a charge of 0 the defect can capture a hole from the valence-band top, which frees 2.29 eV. The atoms then move, by 3.0 amu^½ Å in mass-weighted distance, and give 0.67 eV to phonons, so the emission peaks at 1.62 eV. Of that relaxation, 0.09 eV is the correction for the cell's size, mostly for the ions' polarisation beyond it. The motion and its forces are only those within the cell. By the forces that set off that motion, the phonons' mean energy is 35 meV, and so the Huang–Rhys factor is 19. That makes the band 0.36 eV wide at half its height in the cold, and 0.47 eV at 300 K. The two states' parabolas cross 0.98 eV up, which is the classical barrier to capture without light. Any error in HSE06's gap passes into these energies.", "At a charge of 0 the electron is loosely trapped. In our tests such ones came out up to 1.1 eV deeper than in HSE06, so that charge's energy and levels aren't settled.", "These numbers aren't settled, and are only for information. With the Fermi level at the valence-band top, the formation energy came out at 2.12 eV at a charge of 0. A localised carrier's energy is from an orbital of the distorted cell without it, and moves with its band edge from r²SCAN to HSE06. Counted from the valence-band top, the runs put the level (+1/0) at 2.29 eV.", "With the Fermi level less than 0.17 eV above the valence-band top its energy is below zero, so it would form until it had pushed the Fermi level back.", "Only the nearest neighbours are listed, so longer bonds may be left out. HSE06 often makes so wide a gap too narrow, by a few tenths of an eV or, in the widest, by over 2 eV, so levels may lie further from one edge or both than is given, and one just inside the true gap may be missed. The edges' error also passes into the formation energies of charged states, and of those with a shallow or localised carrier."], "on_the_method": {"known_error": "Twenty donors' levels were 0.15 eV from measured ones on average, but the seven deeper than 0.1 eV were 0.4 off and the worst 1.4; formation energies were 0.5 eV off for Schottky and Frenkel pairs, nearly all in halides, and a like calculation of neutral oxygen vacancies was 0.8 eV off."}}, "run_times": {"this_property": ["Our DFT code, r²SCAN single point (8 atoms, 75 k-points): 7 s on 4 vCPUs (Intel Xeon).", "Our DFT code, HSE06 single point with band energies (8 atoms, 75 k-points, bands at 4 k-points): 22 s on 16 vCPUs (Intel Xeon).", "Our DFT code, r²SCAN single point with band energies (8 atoms, 147 k-points, bands at 4 k-points): 7 s on 4 vCPUs (Intel Xeon).", "Our DFT code, r²SCAN DFPT Γ-point phonons, permittivity and Born charges with their ground state (8 atoms, 5×5×5 k-mesh, further k-points of its own for the field's response): 21 s on 16 vCPUs (AMD EPYC).", "pydefect, finite-size charge corrections, 16 runs: 2 to 3 s each on 4 vCPUs, summing to 39 s.", "Its runs, timed or not, include those on the perfect crystal, and any on an element, but not those behind its hull of competing phases."]}}